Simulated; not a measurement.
{"material": "amorphous Co₆₇B₁₆Si₁₂Fe₅", "nominal_atomic_percent": {"B": 16.0, "Co": 67.0, "Fe": 5.0, "Si": 12.0}, "how_its_cells_were_made": "The learned potential PET-OMat-S 1.0 cooled 4 melts of about 100 atoms (starting temperature 2400 to 2800 K) at 66 to 77 K/ps, with its pressure corrected to DFT's, to 45% of their starting temperature, and then to 300 K in a few ps. VASP, in r²SCAN at one k-point, with collinear spin from a ferromagnetic start, then relaxed each glass's atoms and volume at 0 K. So fast a quench leaves more disorder than a real glass has, and the composition may really crystallise or unmix.", "cell": "Number 4 of 4. One cell's values scatter about the glass's.", "atoms_in_the_cell": {"B": 16, "Co": 68, "Fe": 5, "Si": 12}, "structure": {"method": "A learned potential's quench, relaxed in r²SCAN by VASP.", "cubic_cell_side_angstrom": 10.048, "positions_angstrom": {"B": [[2.65, 4.56, 5.34], [8.9, 3.21, 7.45], [2.18, 0.99, 3.02], [9.85, 6.29, 6.76], [1.46, 6.53, 3.18], [0.8, 9.86, 7.27], [7.98, 2.88, 1.39], [5.9, 0.13, 9.3], [1.89, 2.31, 0.14], [9.66, 7.04, 8.33], [9.91, 5.65, 3.79], [6.48, 7.37, 8.85], [3.92, 0.8, 5.52], [0.1, 4.49, 0.03], [2.93, 3.21, 6.42], [7.08, 4.02, 2.6]], "Co": [[0.53, 1.75, 3.77], [8.85, 7.22, 5.09], [9.9, 8.88, 8.93], [5.46, 6.44, 0.38], [6.18, 8.79, 0.68], [7.2, 9.45, 5.62], [7.32, 1.66, 6.88], [4.67, 4.24, 9.02], [2.12, 4.46, 10.01], [4.65, 2.29, 6.97], [4.61, 6.32, 5.06], [2.79, 8.93, 2.69], [7.93, 5.62, 3.52], [4.08, 0.79, 9.05], [0.83, 5.0, 2.03], [8.5, 9.01, 3.5], [8.65, 9.1, 1.04], [8.98, 3.49, 3.22], [6.15, 3.76, 0.87], [0.43, 2.88, 8.82], [0.07, 2.88, 1.23], [5.39, 6.06, 7.71], [2.26, 2.96, 2.25], [8.1, 3.03, 9.35], [8.45, 4.94, 1.08], [1.05, 8.07, 6.56], [2.56, 0.66, 1.09], [9.82, 0.05, 5.42], [9.22, 5.02, 8.4], [2.2, 10.03, 4.8], [5.7, 1.47, 4.9], [8.77, 1.11, 2.29], [2.24, 8.19, 8.82], [4.15, 0.87, 3.21], [3.04, 5.24, 3.5], [7.8, 6.72, 7.38], [0.55, 9.82, 2.59], [3.9, 2.64, 0.52], [0.65, 8.18, 4.15], [4.77, 4.02, 5.31], [0.99, 3.91, 4.27], [6.3, 9.64, 3.03], [6.63, 1.98, 2.65], [6.91, 3.99, 7.2], [8.18, 7.12, 9.87], [0.51, 6.48, 0.08], [3.33, 4.97, 7.2], [2.65, 6.7, 1.31], [9.4, 2.53, 5.66], [4.65, 9.05, 4.85], [10.0, 0.81, 0.29], [1.66, 0.68, 8.83], [4.83, 8.46, 8.57], [1.44, 6.08, 7.96], [7.41, 1.01, 0.33], [9.32, 1.05, 7.9], [5.61, 5.5, 2.9], [4.77, 3.27, 3.03], [7.31, 9.17, 8.39], [1.21, 8.7, 0.78], [9.61, 7.12, 2.28], [1.02, 4.03, 6.8], [1.23, 6.03, 5.28], [8.94, 4.83, 5.74], [2.83, 7.57, 4.5], [6.54, 7.55, 4.23], [4.75, 7.7, 2.57], [2.76, 2.78, 8.35]], "Fe": [[1.5, 1.65, 6.45], [2.97, 2.49, 4.51], [3.37, 7.35, 6.82], [3.06, 9.73, 7.08], [7.01, 3.44, 4.71]], "Si": [[6.98, 5.15, 9.21], [3.75, 8.68, 0.54], [5.9, 2.31, 8.94], [5.14, 0.84, 1.17], [8.91, 8.72, 6.92], [7.24, 7.25, 2.05], [3.99, 4.78, 1.35], [5.88, 7.85, 6.51], [5.48, 0.16, 7.06], [8.0, 1.19, 4.45], [6.75, 5.65, 5.57], [3.49, 6.31, 9.16]]}}, "density": {"method": "The volume that VASP's r²SCAN gave after the learned potential's quench.", "known_error": "Against 31 measured amorphous metals it was 3% high on average, and its root-mean-square error in a change was 9%.", "g_per_cm3": 7.85}}